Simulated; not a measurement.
{"material": "amorphous Zn₆₃In₂₆Sn₁₁ oxide", "nominal_atomic_percent": {"In": 11.61, "O": 55.36, "Sn": 4.91, "Zn": 28.12}, "how_its_cells_were_made": "The learned potential PET-MAD-S 1.6 cooled 6 melts of about 103 atoms (starting temperature 2800 to 3300 K) at 61 to 73 K/ps, with its pressure corrected to DFT's, to 45% of their starting temperature, and then to 300 K in a few ps. VASP, in r²SCAN+rVV10 without spin, then relaxed each glass's atoms and volume at 0 K. Springs kept the hot anions from pairing. So fast a quench leaves more disorder than a real glass has, and the composition may really crystallise or unmix.", "cells": 6, "density": {"method": "The volume that VASP's r²SCAN+rVV10 gave after the learned potential's quench.", "known_error": "It was 4% from the measured density (root mean square) in 45 oxide glasses and dense films.", "g_per_cm3": 6.2}, "thermal_conductivity": {"method": "Calculated by the harmonic theory of Allen and Feldman, in r²SCAN+rVV10 without spin, by our plane-wave PAW DFT code. That relaxed each cell's atoms again at its volume, to 0.003 eV/Å, and found its force constants by perturbation theory, at 500 eV and Γ. They were interpolated to 4×4×4 wavevectors, with the long-ranged forces of the Born charges. A mode's diffusivity sums its couplings to the others by the heat flux, and we gave that sum's delta function a Gaussian's standard deviation of 0.88 to 0.93 meV, which is four spacings of the lower half of the modes. The modes have Bose–Einstein statistics, and the structure is frozen at every temperature. Anharmonicity, the long free paths of sound waves, any electrons' heat and a film's interfaces are left out.", "known_error": "It usually reads low, and it failed its check on films. For about 55 bulk oxide glasses at room temperature, it gave a median 0.8 of the measured value, and 0.65 to 1.1 for eight in ten. About a quarter of those were measured as diffusivities, which we multiplied by our own heat capacities. For 19 oxide and nitride films the median was 0.8 too, but that range was 0.5 to 1.6, and it predicted the changes between one laboratory's films no better than assuming none. In–Zn and In–Ga–Zn oxides read 0.45 to 0.75, and no oxide of Hf or Zr could be checked. Other temperatures are nearly unchecked, and the cold values can be much lower still, as Si₃N₄'s was at 100 K.", "numerical_tests": "In tests on three to fourteen oxide cells each, other k-points, a higher cutoff or HSE06 moved the value at 300 K by under 2%. Twice the atoms moved Al₂O₃'s by 2%, and SiO₂'s by −1 ± 8%. VASP's force constants, with our own sum, agreed within 3% in two cells.", "cautions": ["Some of these results are doubtful; see the notes after them."], "at_300_k_w_per_m_k": 0.809, "its_standard_error_over_the_cells": 0.01, "by_cell_at_300_k_w_per_m_k": {"1": 0.839, "2": 0.8, "3": 0.822, "4": 0.83, "5": 0.809, "6": 0.754}, "thermal_diffusivity_at_300_k_mm2_per_s": 0.303, "by_temperature_w_per_m_k": {"100 K": 0.473, "150 K": 0.611, "200 K": 0.704, "250 K": 0.767, "300 K": 0.809, "400 K": 0.859, "500 K": 0.886, "600 K": 0.902}, "notes_on_the_results": {"cautions": ["In cell 2, the Bragg reflections are near or over our limit for a glass, so there may be some crystalline order."]}}, "minimum_thermal_conductivity": {"method": "Cahill and Pohl's formula, for comparison, with the speeds of sound from Voigt's averages of VASP's r²SCAN+rVV10 elastic constants. For those a learned potential proposed how the ions follow a strain.", "known_error": "For about 75 oxides and nitrides, the value at 300 K was a median 1.0 times the measured one, and 0.7 to 1.6 for eight in ten. Such cells' Young's moduli average about a fifth under the measured ones, so the speeds are probably a tenth low.", "longitudinal_and_transverse_speeds_km_per_s": [5.13, 2.5], "at_300_k_w_per_m_k": 0.93, "at_high_temperature_w_per_m_k": 1.0}, "thermodynamics": {"method": "Our harmonic sums over the same r²SCAN+rVV10 modes of our DFT code, at constant volume.", "known_error": "They weren't checked against measurements. They leave out anharmonicity, expansion, the glass transition and the configurational entropy.", "heat_capacity_j_per_g_k": {"100 K": 0.202, "150 K": 0.288, "200 K": 0.352, "250 K": 0.398, "300 K": 0.43, "400 K": 0.47, "500 K": 0.492, "600 K": 0.505}, "vibrational_entropy_at_300_k_j_per_k_and_mole_of_atoms": 23.0, "zero_point_energy_mev_per_atom": 59.0}, "vibrations": {"method": "Our sums over the same harmonic r²SCAN+rVV10 modes and Allen–Feldman diffusivities of our DFT code, with the cells pooled. A participation ratio is 1 where all atoms share a mode's energy equally.", "known_error": "They weren't checked against measurements. In four cells of various glasses, VASP's wavenumbers agreed within about 5 cm⁻¹ (root mean square). So small a cell describes the lowest band poorly, and overstates a localised mode's participation ratio.", "columns": ["per cent of the modes", "their mean diffusivity in mm²/s", "per cent of the conductivity at 300 K", "their mean participation ratio at Γ", "per cent of the infrared intensity at Γ, by the Born charges of every cell"], "by_wavenumber_per_cm": {"0 to 50": [2.1, 0.758, 6.5, 0.17, 0.3], "50 to 100": [10.6, 0.435, 18.8, 0.3, 1.5], "100 to 150": [13.5, 0.385, 20.8, 0.34, 2.4], "150 to 200": [9.9, 0.372, 14.4, 0.38, 3.8], "200 to 250": [8.7, 0.281, 9.2, 0.38, 4.6], "250 to 300": [7.0, 0.179, 4.5, 0.33, 8.3], "300 to 350": [6.0, 0.179, 3.6, 0.25, 12.6], "350 to 400": [6.4, 0.213, 4.3, 0.25, 19.4], "400 to 450": [6.8, 0.25, 5.0, 0.26, 16.6], "450 to 500": [6.9, 0.243, 4.5, 0.27, 12.3], "500 to 550": [6.6, 0.225, 3.7, 0.25, 7.0], "550 to 600": [6.3, 0.193, 2.8, 0.21, 4.9], "600 to 650": [5.0, 0.137, 1.4, 0.15, 3.0], "650 to 700": [2.8, 0.071, 0.4, 0.07, 2.0], "700 to 750": [1.2, 0.032, 0.1, 0.03, 1.0], "750 to 800": [0.1, 0.004, 0.0, 0.01, 0.1]}}, "dielectric_response": {"method": "Perturbation theory in r²SCAN+rVV10 by our DFT code, on a shifted 2×2×2 mesh, with the ions' part from the harmonic modes at Γ. One soft mode can dominate that part in a cell, so these are medians over every cell.", "known_error": "These weren't themselves checked against measurements. In 356 oxide cells both constants were a median 2% above those of a method in VASP, whose static constant erred by about 25% against measured oxides. That one was 1.6 to 1.8 times too high for five of nine films with much La or Zr, and only 0.4 to 0.6 of the four highest measured constants, those of Nb₂O₅, SrTa₂O₆, LaLuO₃ and a bismuth borate.", "electronic_dielectric_constant": 4.48, "static_dielectric_constant": 16.4, "mean_born_charges_e": {"In": 3.21, "O": -2.11, "Sn": 3.94, "Zn": 2.15}}, "run_times": ["r²SCAN+rVV10 relaxation, perturbation theory with a field and Allen–Feldman sums in our DFT code, 6 runs (101 to 103 atoms): 661 to 862 s each on 16 vCPUs (AMD EPYC)."]}